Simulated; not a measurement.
{"formula": "EuH2", "space_group": "Pnma", "property": "dielectric response", "method": {"name": "r²SCAN finite displacements for the vibrations and the Born charges, by forces and Berry phases, and HSE06 perturbation theory for the electronic permittivity, at 0 K, in its magnetic order", "program": "dft", "known_error": "In our tests of this method on magnetic insulators in which HSE06 gave a value, most of them with a U, the electronic permittivity was typically 5% from the measured one (12 crystals, whose mean errors reached 10%), and the static one typically 7% (15, many measured at room temperature, whose mean errors reached 21%)."}, "notes": ["Perturbation theory here doesn't take r²SCAN with spin, so the electronic permittivity is HSE06's, on the same structure. In our tests HSE06's electronic permittivity was 5% below the measured one in MnO, but 20 and 51% above it in two compounds of Eu.", "The indices and the reflectance, at normal incidence, hold well below the gap and above the vibrations, and the polarisability is by Clausius and Mossotti's relation. A single permittivity is a mean over directions, and the single index and the reflectance follow from the mean electronic permittivity. The principal indices are listed lowest first, and the birefringence is their spread.", "Tensors have x along a and y in the plane of a and b, and a Born tensor is that of the atom at its site's listed position, with a row for each direction of the field. An element's sites are numbered in the structure's order.", "The listed frequencies are harmonic, at Γ and transverse, with each degenerate set given once. Stability away from Γ wasn't calculated.", "The remaining notes are on the crystal's structure and ground state.", "r²SCAN can make the volume of a compound of divalent Eu 5% too small.", "r²SCAN puts europium's filled 4f states too high, so the real gap may be much wider than r²SCAN's.", "r²SCAN can choose the wrong magnetic order, or give one to a crystal that really has none."], "caution": "Some of these results are doubtful; see the notes after them.", "values": {"static_permittivity": 10.3, "electronic_permittivity": 5.3, "ionic_permittivity": 4.98, "refractive_index": 2.3, "principal_refractive_indices": [2.257, 2.303, 2.348], "birefringence": 0.091, "reflectance_below_the_gap": 0.156, "electronic_polarisability_Å3_per_formula_unit": 5.64, "static_permittivity_tensor": [[10.2, 0, 0], [0, 9.44, 0], [0, 0, 11.2]], "electronic_permittivity_tensor": [[5.3, 0, 0], [0, 5.1, 0], [0, 0, 5.51]], "born_charges_e": [{"site": "Eu", "mean": 1.91, "tensor": [[1.9, 0, 0.17], [0, 1.8, 0], [0.15, 0, 2.03]]}, {"site": "H1", "mean": -0.94, "tensor": [[-0.97, 0, 0.12], [0, -0.82, 0], [0.06, 0, -1.02]]}, {"site": "H2", "mean": -0.97, "tensor": [[-0.92, 0, -0.02], [0, -0.98, 0], [-0.06, 0, -1.01]]}], "infrared_active_frequencies_cm-1": [93, 116, 601, 608, 638, 690, 751, 842, 914, 977, 1038, 1067], "permittivity_that_each_adds": [0.0, 0.03, 1.62, 0.58, 1.3, 0.84, 0.08, 0.17, 0.0, 0.15, 0.21, 0.01], "other_optical_frequencies_cm-1": [64, 75, 76, 91, 100, 113, 130, 646, 661, 667, 703, 715, 726, 791, 892, 923, 933, 976, 1006, 1016, 1046], "highest_polar_longitudinal_frequency_cm-1": 1129}, "structure": {"cell": {"a": 6.109, "b": 3.709, "c": 7.076}, "sites": [["Eu", "4c", 0.2418, 0.25, 0.115], ["H", "4c", 0.3568, 0.25, 0.4309], ["H", "4c", 0.4687, 0.25, 0.82]], "relaxed_in": "r²SCAN", "starting_structure": "a measured one, of the deuterated compound, from the Crystallography Open Database"}, "ground_state": {"method": "r²SCAN", "program": "dft", "energy_above_hull_meV_per_atom": 0, "magnetic_order": "ferromagnetic"}, "notes_on_the_results": {"notes": ["Of the 4.98 that the ions add to the mean permittivity, 1.62 comes from the vibration at 601 cm⁻¹ (kinetic energy 99% H), 1.30 from that at 638 cm⁻¹ (99% H) and 0.84 from that at 690 cm⁻¹ (99% H). The polar vibrations' mean frequency, weighted by what each adds and taken over inverse squares, is 650 cm⁻¹. That leaves out those under 601 cm⁻¹, which together add only 0.03.", "The lowest optical vibration's kinetic energy is 100% Eu, and the highest one's 100% H.", "Where the gap without exact exchange is narrow or closed, as it is here, HSE06's electronic permittivity can be far off.", "The structure's symmetry forbids piezoelectricity.", "For comparison, the crystal was relaxed again and calculated wholly in PBEsol, with a U of 8.8 eV on Eu. Its volume there is 1.4% larger. Its gap on the k-mesh is then 2.00 eV. That gives a mean electronic permittivity of 5.31 and a static one of 10.5, with the lowest vibration at 65 cm⁻¹. That relaxation, and any run in PBEsol with phonons or Berry phases, count in this record's times, but not in its values.", "The remaining notes are on the crystal's structure and ground state.", "Its volume ends 6% smaller than in the measured structure from which it began, which is beyond the usual error.", "Learned potentials relaxed some other structures of this formula and put them higher, and DFT didn't calculate them, so one may still be lower."]}, "run_times": {"this_property": ["r²SCAN finite-difference Γ-point phonons with their ground state (12 atoms, 240 k-points, spin-polarised): 3.1 min on 16 vCPUs (AMD EPYC).", "r²SCAN single point with Berry-phase polarisation, 13 runs (12 atoms, 360 k-points, spin-polarised): 12 to 29 s each on 16 vCPUs (AMD EPYC), summing to 4.8 min.", "HSE06 single point (12 atoms, 54 k-points, spin-polarised): 28 s on 16 vCPUs (AMD EPYC).", "HSE06 DFPT permittivity and Born charges with their ground state (12 atoms, 54 k-points, further k-points of its own for the field's response, spin-polarised): 2.4 min on 32 vCPUs (AMD EPYC).", "PBEsol+U single point, 2 runs (12 atoms, spin-polarised): 9 s (60 k-points) and 20 s (240 k-points) on 4 vCPUs (AMD EPYC).", "PBEsol+U relaxation (12 atoms, 60 k-points, spin-polarised, 5 steps): 20 s on 4 vCPUs (AMD EPYC).", "PBEsol+U single point with band energies (12 atoms, 240 k-points, bands at 87 k-points, spin-polarised): 10 s on 16 vCPUs (AMD EPYC).", "PBEsol+U single point with band energies, 3 runs (12 atoms, 240 k-points, spin-polarised): from 14 s (bands at 7 k-points) to 19 s (bands at 17 k-points) on 4 vCPUs (AMD EPYC), summing to 48 s.", "PBEsol+U DFPT Γ-point phonons, permittivity and Born charges with their ground state (12 atoms, 90 k-points, further k-points of its own for the field's response, spin-polarised): 36 s on 16 vCPUs (AMD EPYC).", "Together these used 3.8 vCPU-hours."]}}